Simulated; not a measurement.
{"formula": "CaPdSn3", "space_group": "I4mm", "property": "Bader charges", "method": {"name": "r²SCAN, with Bader's analysis of the density", "program": "our DFT code", "known_error": "In our tests on over 100 crystals, our DFT code's and VASP's mean charges of an element differed by 0.01 e in the median, and by about 0.3 e at most, in perchlorates, where our DFT code's match a calculation with all the electrons."}, "notes": ["Sites are numbered by element in the order of the structure's list, and are given only where an element's atoms differ by 0.05 e or more.", "A Bader charge is not an oxidation state: in a salt it's usually smaller, and in an alloy it also counts how the atoms share the space.", "Our own script averages the atoms' charges, and gives any maximum of the density on a bond between two like atoms of a non-metal or metalloid to those atoms.", "Electrons between the atoms, as in an electride, count as an atom's unless the density has a maximum there.", "The values leave out spin–orbit coupling.", "The remaining notes are on the crystal's structure and ground state.", "r²SCAN puts grey tin, the reference for Sn, about 0.1 eV per atom too far below white tin, the metal (against the real difference in Mehl et al., arXiv:2010.07168). So a metal's formation energy can be about 0.1 eV too high for each Sn atom, as our fit to measured intermetallics also finds, with a wide scatter. That changes its energy above the hull only where elemental Sn is a competing phase."], "structure": {"cell": {"a": 4.703, "c": 11.547}, "sites": [["Ca", "2a", 0, 0, 0], ["Pd", "2a", 0, 0, 0.3684], ["Sn", "2a", 0, 0, 0.5914], ["Sn", "4b", 0, 0.5, 0.2574]], "relaxed_in": "r²SCAN", "starting_structure": "a guess, made by putting other elements into another crystal's structure, and relaxing or resizing it with learned potentials"}, "values": {"mean_charges_e": {"Ca": 1.45, "Pd": -0.98, "Sn": -0.16}, "charges_of_unlike_sites_e": {"Sn1": -0.45, "Sn2": -0.01}, "mean_basin_volumes_Å3": {"Ca": 16.5, "Pd": 25.3, "Sn": 28.6}}, "ground_state": {"method": "r²SCAN", "program": "our DFT code", "energy_above_hull_meV_per_atom": 62, "magnetic_order": "none"}, "run_times": {"this_property": ["Our DFT code, r²SCAN single point with Bader charges (5 atoms, 864 k-points): 21 s on 4 vCPUs (AMD EPYC)."]}}